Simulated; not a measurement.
{"formula": "Lu(BH4)3", "space_group": "Fm-3c", "property": "Bader charges", "method": {"name": "r²SCAN, with Bader's analysis of the density", "program": "our DFT code", "known_error": "In our tests on over 100 crystals, our DFT code's and VASP's mean charges of an element differed by 0.01 e in the median, and by about 0.3 e at most, in perchlorates, where our DFT code's match a calculation with all the electrons."}, "notes": ["A Bader charge is not an oxidation state: in a salt it's usually smaller, and in an alloy it also counts how the atoms share the space.", "Our own script averages the atoms' charges, and gives any maximum of the density on a bond between two like atoms of a non-metal or metalloid to those atoms.", "The remaining notes are on the crystal's structure and ground state.", "The gap in r²SCAN is typically 20 to 30% too narrow, by our tests."], "structure": {"cell": {"a": 10.759}, "sites": [["Lu", "8b", 0, 0, 0], ["B", "24c", 0.25, 0, 0], ["H", "96i", 0, 0.0946, 0.1874]], "relaxed_in": "r²SCAN", "starting_structure": "a calculated one from the Materials Project"}, "values": {"mean_charges_e": {"Lu": 2.11, "B": 1.81, "H": -0.63}, "mean_basin_volumes_Å3": {"Lu": 12.6, "B": 3.3, "H": 9.2}}, "ground_state": {"method": "r²SCAN", "program": "our DFT code", "energy_above_hull_meV_per_atom": 0, "magnetic_order": "none"}, "notes_on_the_results": {"notes": ["The basins leave out 15% of the cell, where the density is under 0.001 electrons per bohr³."]}, "run_times": {"this_property": ["Our DFT code, r²SCAN single point with Bader charges (32 atoms, 5×5×5 k-mesh): 35 s on 4 vCPUs (Intel Xeon)."]}}